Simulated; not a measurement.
{"formula": "Ni4Rh3", "space_group": "I4/mmm", "property": "magnetocrystalline anisotropy and orbital moments", "method": {"name": "r²SCAN with spin–orbit coupling, in the projected form, by second variation, summed by tetrahedra", "program": "dft", "known_error": "On 20 ferromagnetic metals in our tests, given their measured structures and orders, it had the measured easy direction for 16 and the anisotropy constant within a factor of two for 10, but another order can reverse its sign. r²SCAN has no unique form for spins that can tilt. On 60 random magnets with small cells, in the DFT code but with smearing, older PAW data and coarser k-meshes, the spin–orbit part in its multicollinear form, which we trust less, differed from the projected form's by a median of 21%, and had the other sign for 6. In the projected form, second variation came within 10% of self-consistent runs for 56 of the 58 of those that had both."}, "notes": ["The anisotropy field is 2K/M, the magnetic hardness is √(K/μ₀M²), and the bound on the energy product is for a coercivity as large as that field.", "The anisotropy is for 0 K, and includes the dipolar energy. We haven't tested the orbital moments against measurements.", "An element's sites are numbered as they come in the structure.", "The remaining notes are on the crystal's structure and ground state.", "r²SCAN can give a metal moments that are too large, or that the real one lacks, and can choose the wrong order."], "caution": "The crystal's structure or ground state is in some doubt; see the notes after the results.", "values": {"anisotropy_constant_MJ_per_m3": 1.86, "anisotropy_energy_meV_per_magnetic_atom": 0.14, "easy_axis": "c", "direction_is_clear_of_the_k_point_error": true, "anisotropy_field_T": 5.6, "magnetic_hardness_parameter": 1.84, "bound_on_the_energy_product_kJ_per_m3": 137, "spin_magnetisation_T": 0.83, "orbital_moments_μB": {"spins along c": {"Ni1": 0.068, "Ni2": 0.066, "Rh1": 0.065, "Rh2": 0.057}, "spins along a": {"Ni1": 0.056, "Ni2": 0.054, "Rh1": 0.068, "Rh2": 0.059}}}, "structure": {"cell": {"a": 2.612, "c": 24.959}, "sites": [["Ni", "4e", 0, 0, 0.138], ["Ni", "4e", 0, 0, 0.428], ["Rh", "2a", 0, 0, 0], ["Rh", "4e", 0, 0, 0.29]], "relaxed_in": "r²SCAN", "starting_structure": "a calculated one from the Alexandria database"}, "ground_state": {"method": "r²SCAN", "program": "dft", "energy_above_hull_meV_per_atom": 39, "magnetic_order": "ferromagnetic"}, "notes_on_the_results": {"notes": ["Spin–orbit coupling is added to the collinear state by second variation. In r²SCAN the spin moments within atomic spheres are Ni1 0.96, Ni2 0.94, Rh1 0.89, Rh2 0.88 μB. The magnetic atoms are taken to be those of Ni1, Ni2, Rh1 and Rh2.", "The easy axis is c. Spins at right angles to it, along a, cost 0.141 meV per magnetic atom more, so K = 1.86 MJ/m³, to within about 0.10 from the k-points and how they are summed.", "In meV per magnetic atom, the energy along a less that along c is made of +0.126 from spin–orbit coupling in second variation with smearing, +0.015 from removing the smearing and +0.000 from the dipolar fields between the atoms (without a sample's shape). Half the change in each element's spin–orbit energy is Ni −0.063, Rh +0.181. That splits what two elements cause together equally between them, and would add up to the first part if second order were exact.", "Orbital moments are means over a site's atoms, projected on orthogonalised (Löwdin) atomic orbitals, in second variation, and positive where parallel to the atom's spin.", "The dipolar part is summed over the spin density of the run without spin–orbit coupling. It leaves out each atom's field on itself, taking an atom to be all the points that lie nearest to it.", "In its projected form, r²SCAN sees the spin density only along the direction that is being tested, so a tilt of the spins away from that direction has no exchange field.", "The finest k-mesh has 18,225 points. The directions' energies are summed on it by tetrahedra, which have no smearing but converge more slowly with the k-mesh. The density, the spin and orbital moments and the elements' shares have a Gaussian smearing of 0.1 eV. The PAW data and the cutoff, of 528 eV, are the defaults of the DFT code.", "The remaining notes are on the crystal's structure and ground state.", "Another structure of this formula, one from Alexandria in space group C2/m, lies 21 meV per atom below the crystal.", "The ground state leaves out spin–orbit coupling, which is strong on Rh, and can change or remove the moments, and with them the order and any gap."]}, "run_times": {"this_property": ["r²SCAN single point (7 atoms, 675 k-points, spin-polarised): 42 s on 4 vCPUs (Intel Xeon).", "NumPy and SciPy, dipolar sum over the spin density: 4 s on 4 vCPUs (Intel Xeon).", "r²SCAN single point with force-theorem magnetic anisotropy, continued from the converged state, 2 runs (7 atoms, 675 k-points, spin-polarised): 3.3 min (5,400-point k-mesh for the non-self-consistent bands) and 8.9 min (18,225-point k-mesh for the non-self-consistent bands) on 4 vCPUs (Intel Xeon).", "Together these used 52 vCPU-minutes."]}}